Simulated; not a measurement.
{"material": "amorphous Ti₀.₈La₀.₂O₁.₁₆N₀.₅ on 4H-SiC", "family": "amorphous insulators on GaN and silicon carbide", "design": {"channel": "4H-SiC", "host": "Ti", "guest": "La", "share": 0.2, "nitrogen": 0.3}, "what": "one cell of amorphous Ti₀.₈La₀.₂O₁.₁₆N₀.₅", "formula": "La8Ti32N20O46", "method": "Quenched from the melt with the learned potential PET-MAD, which also gave the vibrations, and relaxed with its cell in r²SCAN (our DFT code). The gap with vibrations is from one snapshot, so its difference from the gap at rest is noisy. A gap is at Γ. It passes over one filled level for every 20 anions, and up to as many empty ones that are spread over fewer than ten atoms. The optical permittivity is from r²SCAN in VASP.", "check_against_measurements": {"summary": "Barriers for holes were compared with 18 photoemission values from three groups, mostly of simple oxides on GaN. A change of insulator within one group's values was 0.63 eV off, against 1.03 eV for predicting no change, but among the metal oxides alone it was hardly better than predicting no change. Barriers for electrons failed the same check (1.6 eV off, no better than no change), and oxynitrides, the interface's own dipole and the other properties are unchecked.", "properties": {"barrier for holes": {"bar": "missed, with an error in a change of 0.63 eV, where 0.5 was allowed and predicting no change gives 1.03", "least_change_taken_as_resolved": "0.65 eV"}}, "failed": {"barrier for electrons": "an error in a change of 1.63 eV, against a bar of 0.50 and 1.60 for predicting no change"}}, "known_limit": "Against 12 measured cases on GaN and SiC, ten of this method's conduction edges were within about 0.8 eV, as often high as low. MgO's was about 3 eV too low, and that of an oxide of Al and Ti 1.5 eV too high. So a change in the barrier for electrons between insulators was no better than predicting none.", "caveats": ["By our own rule, a cell is partly crystallised if its cations' strongest Bragg peak is over half a perfect crystal's. Glassy ones have 0.15 to 0.4 of it, and some lie between.", "The hybrid's gaps of these glasses can miss those of real films by about 2 eV either way. Silica's is 9.9 eV against a measured 8.9 (Afanas'ev and Stesmans, 2000), and MgO's barriers on GaN are 2.3 eV for holes and 0.1 for electrons, against a measured 1.2 and 2.8 (Supardan and colleagues, 2019)."], "quench_ps": 14.7, "partly_crystallised": false, "gap_ev": {"r2scan": 2.511, "hse06": 3.451, "dielectric_dependent_pbe0": 3.617, "dielectric_dependent_pbe0_with_vibrations": 3.596}, "cations": {"La": {"anions_around": 7.75, "median_bond_angstrom": 2.558}, "Ti": {"anions_around": 5.375, "median_bond_angstrom": 1.943}}, "largest_force_left_ev_angstrom": 0.056, "structure_from_learned_potential": {"lattice_angstrom": [[11.169, 0.0, 0.0], [0.0, 11.169, 0.0], [0.0, 0.0, 11.169]], "sites_fractional": [["Ti", 0.9653, 0.5534, 0.4019], ["Ti", 0.0259, 0.5587, 0.6882], ["La", 0.9492, 0.5594, 0.9997], ["Ti", 0.0897, 0.8179, 0.7786], ["N", 0.1073, 0.4374, 0.5923], ["Ti", 0.6266, 0.1055, 0.8317], ["Ti", 0.6018, 0.3737, 0.721], ["Ti", 0.4085, 0.7706, 0.5318], ["N", 0.66, 0.1083, 0.4938], ["O", 0.2209, 0.5219, 0.9558], ["O", 0.1025, 0.4415, 0.3437], ["Ti", 0.2979, 0.239, 0.3788], ["N", 0.1649, 0.9986, 0.0387], ["Ti", 0.1978, 0.9594, 0.1933], ["N", 0.2706, 0.3436, 0.7745], ["O", 0.5857, 0.6795, 0.8206], ["O", 0.0973, 0.6056, 0.1346], ["O", 0.7395, 0.5917, 0.9581], ["N", 0.9513, 0.7856, 0.07], ["Ti", 0.5792, 0.8105, 0.7068], ["O", 0.8989, 0.0776, 0.093], ["Ti", 0.8419, 0.9356, 0.7952], ["N", 0.2986, 0.8567, 0.4259], ["N", 0.7623, 0.7943, 0.7224], ["O", 0.1374, 0.2269, 0.4515], ["Ti", 0.3848, 0.2519, 0.8633], ["Ti", 0.5811, 0.6266, 0.2798], ["Ti", 0.8116, 0.0778, 0.5374], ["O", 0.9254, 0.6476, 0.8086], ["La", 0.6592, 0.0256, 0.1167], ["La", 0.6416, 0.3715, 0.0288], ["N", 0.5821, 0.5683, 0.129], ["N", 0.3252, 0.3839, 0.472], ["N", 0.9556, 0.0836, 0.4347], ["N", 0.408, 0.7805, 0.6978], ["O", 0.0303, 0.4405, 0.8261], ["La", 0.1412, 0.0051, 0.535], ["O", 0.3067, 0.2978, 0.9946], ["O", 0.5024, 0.5037, 0.6643], ["Ti", 0.9233, 0.0483, 0.2751], ["La", 0.3485, 0.5823, 0.7792], ["O", 0.4506, 0.7082, 0.3251], ["N", 0.0395, 0.9295, 0.2416], ["O", 0.4545, 0.9894, 0.5361], ["La", 0.3643, 0.9058, 0.8876], ["Ti", 0.1303, 0.0848, 0.8412], ["O", 0.7434, 0.0024, 0.913], ["Ti", 0.2803, 0.7133, 0.3212], ["O", 0.9585, 0.2223, 0.2532], ["N", 0.2308, 0.792, 0.1788], ["Ti", 0.9804, 0.2624, 0.4172], ["O", 0.5864, 0.8322, 0.0444], ["O", 0.2659, 0.0677, 0.3127], ["O", 0.5638, 0.3251, 0.5521], ["O", 0.9148, 0.6543, 0.2893], ["Ti", 0.029, 0.7494, 0.2067], ["Ti", 0.4064, 0.9926, 0.3814], ["O", 0.5812, 0.7928, 0.5318], ["O", 0.5355, 0.1345, 0.9595], ["O", 0.5558, 0.9537, 0.7787], ["N", 0.0516, 0.2119, 0.9278], ["O", 0.5375, 0.9479, 0.2965], ["O", 0.5119, 0.1882, 0.7249], ["Ti", 0.5775, 0.6814, 0.0025], ["O", 0.6586, 0.2368, 0.1823], ["Ti", 0.87, 0.7765, 0.5886], ["Ti", 0.2089, 0.5082, 0.4788], ["N", 0.9958, 0.9477, 0.8672], ["O", 0.506, 0.3859, 0.8644], ["O", 0.1892, 0.7609, 0.9251], ["O", 0.772, 0.9836, 0.286], ["O", 0.2013, 0.9281, 0.7435], ["Ti", 0.505, 0.15, 0.5573], ["O", 0.4543, 0.1734, 0.3869], ["Ti", 0.9994, 0.9458, 0.0409], ["La", 0.6875, 0.3045, 0.3771], ["O", 0.3008, 0.1033, 0.8514], ["Ti", 0.1865, 0.4462, 0.2017], ["N", 0.9243, 0.6162, 0.5553], ["Ti", 0.248, 0.6652, 0.0478], ["O", 0.4036, 0.6839, 0.978], ["N", 0.3464, 0.6098, 0.5185], ["O", 0.799, 0.8983, 0.4961], ["Ti", 0.9676, 0.2462, 0.0708], ["O", 0.8583, 0.2509, 0.5426], ["O", 0.147, 0.6635, 0.7096], ["Ti", 0.6681, 0.881, 0.3919], ["O", 0.3009, 0.563, 0.208], ["O", 0.8798, 0.4123, 0.3834], ["O", 0.0794, 0.3785, 0.086], ["N", 0.9921, 0.8657, 0.6459], ["Ti", 0.7522, 0.6184, 0.7951], ["O", 0.2743, 0.3116, 0.2379], ["N", 0.7404, 0.4654, 0.7293], ["La", 0.9021, 0.2825, 0.7596], ["O", 0.6943, 0.748, 0.3145], ["O", 0.7041, 0.2534, 0.8287], ["Ti", 0.2022, 0.278, 0.6291], ["O", 0.8103, 0.0702, 0.7057], ["O", 0.3133, 0.1675, 0.568], ["N", 0.094, 0.1612, 0.6923], ["Ti", 0.1686, 0.3631, 0.9189], ["O", 0.5787, 0.495, 0.3846], ["O", 0.8543, 0.345, 0.0167], ["Ti", 0.4624, 0.4756, 0.5066], ["O", 0.1371, 0.6529, 0.3913]]}, "structure_after_r2scan": {"lattice_angstrom": [[11.218, -0.149, 0.257], [-0.149, 10.975, 0.063], [0.257, 0.063, 11.338]], "sites_fractional": [["Ti", 0.9699, 0.5578, 0.4114], ["Ti", 0.0293, 0.5604, 0.6932], ["La", 0.9506, 0.5632, 0.9996], ["Ti", 0.0879, 0.8132, 0.7828], ["N", 0.1056, 0.4348, 0.5959], ["Ti", 0.6292, 0.0986, 0.8339], ["Ti", 0.6044, 0.3736, 0.7172], ["Ti", 0.4076, 0.7774, 0.5392], ["N", 0.6616, 0.1102, 0.4953], ["O", 0.2165, 0.5229, 0.959], ["O", 0.0983, 0.4327, 0.3515], ["Ti", 0.301, 0.2407, 0.377], ["N", 0.1688, 0.9995, 0.034], ["Ti", 0.1999, 0.9666, 0.188], ["N", 0.2678, 0.3465, 0.7708], ["O", 0.5844, 0.6741, 0.8225], ["O", 0.0859, 0.6019, 0.1457], ["O", 0.7395, 0.592, 0.9576], ["N", 0.9518, 0.7847, 0.0776], ["Ti", 0.5788, 0.8037, 0.7081], ["O", 0.899, 0.0749, 0.0938], ["Ti", 0.8483, 0.9334, 0.7901], ["N", 0.2988, 0.858, 0.425], ["N", 0.7615, 0.7931, 0.7193], ["O", 0.1396, 0.2235, 0.4507], ["Ti", 0.3793, 0.2552, 0.8512], ["Ti", 0.5769, 0.6246, 0.2709], ["Ti", 0.8116, 0.0813, 0.5391], ["O", 0.9313, 0.6585, 0.8117], ["La", 0.6647, 0.0205, 0.1141], ["La", 0.637, 0.3634, 0.0227], ["N", 0.5759, 0.557, 0.1244], ["N", 0.3252, 0.3826, 0.4768], ["N", 0.954, 0.085, 0.4316], ["N", 0.4071, 0.7794, 0.7025], ["O", 0.0303, 0.4457, 0.8294], ["La", 0.1368, 0.0057, 0.5331], ["O", 0.2984, 0.292, 0.9859], ["O", 0.5079, 0.5047, 0.6623], ["Ti", 0.9231, 0.0513, 0.2756], ["La", 0.3541, 0.579, 0.7842], ["O", 0.4459, 0.7056, 0.3078], ["N", 0.0425, 0.9359, 0.2408], ["O", 0.4543, 0.9854, 0.5339], ["La", 0.356, 0.9087, 0.8832], ["Ti", 0.1271, 0.086, 0.8358], ["O", 0.7437, 0.9995, 0.9095], ["Ti", 0.2824, 0.7221, 0.3195], ["O", 0.9522, 0.2267, 0.2531], ["N", 0.2293, 0.7959, 0.1782], ["Ti", 0.9837, 0.2686, 0.4146], ["O", 0.5979, 0.8191, 0.0608], ["O", 0.2783, 0.0705, 0.3029], ["O", 0.566, 0.3261, 0.5505], ["O", 0.9199, 0.6785, 0.3206], ["Ti", 0.0282, 0.7534, 0.211], ["Ti", 0.4103, 0.9969, 0.3801], ["O", 0.5778, 0.7877, 0.5347], ["O", 0.5379, 0.1223, 0.9632], ["O", 0.5561, 0.9484, 0.779], ["N", 0.0482, 0.2127, 0.9257], ["O", 0.5415, 0.9462, 0.3005], ["O", 0.5137, 0.1866, 0.725], ["Ti", 0.5762, 0.6756, 0.003], ["O", 0.6601, 0.234, 0.1797], ["Ti", 0.8712, 0.7778, 0.5857], ["Ti", 0.2125, 0.509, 0.4833], ["N", 0.9951, 0.9476, 0.8691], ["O", 0.5029, 0.3865, 0.8596], ["O", 0.1825, 0.7599, 0.9246], ["O", 0.7722, 0.9826, 0.2849], ["O", 0.1982, 0.9272, 0.7398], ["Ti", 0.5068, 0.1491, 0.5593], ["O", 0.4584, 0.1783, 0.3911], ["Ti", 0.0035, 0.9458, 0.0401], ["La", 0.6882, 0.3039, 0.3684], ["O", 0.2978, 0.103, 0.8394], ["Ti", 0.1784, 0.4448, 0.2039], ["N", 0.9295, 0.6155, 0.5648], ["Ti", 0.247, 0.6649, 0.0508], ["O", 0.4, 0.6918, 0.9797], ["N", 0.3514, 0.6109, 0.5225], ["O", 0.7978, 0.8969, 0.4938], ["Ti", 0.9609, 0.2464, 0.0687], ["O", 0.8657, 0.2534, 0.5449], ["O", 0.1521, 0.6662, 0.7067], ["Ti", 0.6713, 0.8782, 0.3909], ["O", 0.2932, 0.5646, 0.1947], ["O", 0.8775, 0.4181, 0.3848], ["O", 0.0779, 0.3731, 0.0877], ["N", 0.9862, 0.87, 0.6522], ["Ti", 0.7564, 0.6208, 0.7976], ["O", 0.2753, 0.3169, 0.2401], ["N", 0.743, 0.469, 0.73], ["La", 0.9047, 0.284, 0.7588], ["O", 0.6914, 0.7433, 0.3137], ["O", 0.7026, 0.2537, 0.8255], ["Ti", 0.2044, 0.2779, 0.6258], ["O", 0.8094, 0.0696, 0.7043], ["O", 0.3093, 0.1611, 0.5656], ["N", 0.0902, 0.1607, 0.6913], ["Ti", 0.1659, 0.3612, 0.9208], ["O", 0.5748, 0.495, 0.3794], ["O", 0.8518, 0.3471, 0.0153], ["Ti", 0.4651, 0.476, 0.5095], ["O", 0.1443, 0.6452, 0.3944]]}, "run_times": ["r²SCAN and HSE06 on the channel's crystal in our DFT code (8 atoms): 8 s on 16 vCPUs (Intel Xeon).", "melt, quench and vibrations of the glass with PET-MAD, 6 runs (106 atoms): 1,909 to 2,407 s each on 4 vCPUs (AMD EPYC).", "r²SCAN relaxation of the glass in our DFT code, 6 runs (106 atoms): 235 to 516 s each on 16 vCPUs (Intel Xeon).", "levels of the glass in our DFT code, once with HSE06 and twice with dielectric-dependent PBE0, 6 runs (106 atoms): 473 to 537 s each on 16 vCPUs (Intel Xeon).", "melt and quench of the insulator on the channel with PET-MAD, 10 runs (274 atoms): 665 to 1,667 s each on 16 vCPUs (AMD EPYC, Intel Xeon).", "r²SCAN relaxation of the stack in our DFT code, 10 runs (370 atoms): 268 to 507 s each on 16 vCPUs (Intel Xeon)."]}